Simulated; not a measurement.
{"formula": "OsGe2", "space_group": "C2/m", "property": "relaxed structure and ground state", "method": {"name": "LDA", "program": "dft", "in_general": "The crystal is relaxed with density functional theory in a plane-wave PAW code, using LDA, the local density approximation, with spin. DFT starts from a learned potential's guess (PET-MAD or PET-OMat) where that lies near the starting structure, and from the starting structure too where the guess goes far. A few collinear magnetic orders are tried wherever a moment survives, and the relaxation keeps the starting symmetry unless such an order lowers it. All this is at 0 K, for perfectly ordered crystals, without zero-point energy, spin–orbit coupling, a Hubbard U or long-range dispersion forces.", "caveats": ["Its PAW files were made for PBE, and in tests two programs' LDA formation energies typically differed by 0.01 eV per atom, and by 0.02 in oxides."]}, "structure": {"cell": {"a": 8.933, "b": 3.073, "c": 7.618, "beta": 119.15}, "sites": [["Os", "4i", 0.1537, 0, 0.2001], ["Ge", "4i", 0.1437, 0, 0.5321], ["Ge", "4i", 0.3986, 0, 0.1113]], "relaxed_in": "LDA", "starting_structure": "a calculated one from the Materials Project", "before_relaxation": {"space_group": "C2/m", "cell": {"a": 9.001, "b": 3.114, "c": 7.716, "beta": 119.21}, "sites": [["Os", "4i", 0.1547, 0, 0.2014], ["Ge", "4i", 0.1439, 0, 0.532], ["Ge", "4i", 0.3987, 0, 0.1086]]}}, "values": {"volume_Å3_per_atom": 15.22, "density_g_per_cm3": 12.2, "formation_energy_eV_per_atom": -0.129, "band_gap_eV": 0.0, "magnetic_order": "none"}, "notes_on_the_results": {"notes": ["Relaxed OsGe₂: space group C2/m, 6 atoms in the primitive cell, 15.22 Å³ per atom, 12.20 g/cm³", "Neighbours: Os has 8 Ge at 2.49 to 2.67 Å and 3 Os (1 at 2.95 and 2 at 3.07 Å). Ge1 has 3 Ge (1 at 2.37 and 2 at 2.67 Å) and 3 Os (2 at 2.49 and 1 at 2.57 Å). Ge2 has 5 Os (2 at 2.55, 1 at 2.59 and 2 at 2.67 Å) and 2 Ge at 2.81 Å.", "Formation energy: −0.129 eV per atom, from hcp Os (space group P6_3/mmc) and Ge (space group Fd-3m).", "Magnetism: no moments. No lower state came from starting with parallel spins.", "Band gap (LDA): none, as the valence and conduction bands overlap, by at least 0.24 eV. The density of states at the Fermi level, averaged over about 0.1 eV, is 0.16 per eV per atom."]}, "run_times": {"this_calculation": ["LDA single point, 5 runs (6 atoms): from 5 s (108 k-points, spin-polarised) to 14 s (1,080 k-points) on 4 vCPUs (AMD EPYC), summing to 40 s.", "LDA relaxation (6 atoms, 432 k-points, 7 steps): 12 s on 4 vCPUs (AMD EPYC).", "LDA single point with band energies, 2 runs (6 atoms, 525 k-points): 9 s (bands at 637 k-points) and 18 s (bands at 2,243 k-points) on 16 vCPUs.", "LDA single point with band energies, 2 runs (6 atoms, 525 k-points): 6 s (bands at 15 k-points) and 7 s (bands at 23 k-points) on 4 vCPUs (AMD EPYC).", "Together these used 12 vCPU-minutes."]}}